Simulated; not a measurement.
{"formula": "Zr2FeNiIr2Al2", "space_group": "P-4m2", "property": "electric field gradients and quadrupole couplings", "method": {"name": "r²SCAN", "program": "dft", "known_error": "These runs use the DFT code's usual PAW data, as the ground state did."}, "notes": ["The gradients are for atoms at rest. Vzz is the tensor's principal value of largest size. A coupling is the size of eQVzz/h, for the isotope's tabulated quadrupole moment Q (Stone, IAEA, INDC(NDS)-0833, 2021). A site's number counts its element's sites in the structure's order.", "Spin–orbit coupling is left out, which can move the gradients at and beside Ir. In our tests it moved some heavy elements' by next to nothing, and Bi's in Bi₂Se₃ by over half.", "The gradients are those of the magnetic state, whose order, uneven filling of the orbitals or slight distortion can give a site a gradient or an asymmetry that the structure's symmetry forbids. Where it makes a site's atoms differ, the largest is given. An NQR line leaves out the hyperfine field of that order, which would split it.", "The remaining notes are on the crystal's structure and ground state.", "r²SCAN puts the magnetic metals Cr, Fe and Co too low in energy beside many of their compounds, so one that has been made can seem unstable, most of all where that element is among its competing phases.", "r²SCAN can give a metal moments that are too large, or that the real one lacks, and can choose the wrong order."], "caution": "Some of these results are doubtful; see the notes after them.", "values": {"sites": {"Zr": {"Vzz_1e21_V_per_m2": 0.7, "asymmetry": 0.7, "isotope": "91Zr", "quadrupole_coupling_size_MHz": 3.0, "highest_NQR_line_MHz": 0.833}, "Fe": {"Vzz_1e21_V_per_m2": 0.23, "asymmetry": 0.0}, "Ni": {"Vzz_1e21_V_per_m2": null}, "Ir1": {"Vzz_1e21_V_per_m2": 9.32, "asymmetry": 0.0, "Vzz_axis": "along c", "isotope": "191Ir", "quadrupole_coupling_size_MHz": 184, "highest_NQR_line_MHz": 92.0}, "Ir2": {"Vzz_1e21_V_per_m2": -8.41, "asymmetry": 0.0, "Vzz_axis": "along c", "isotope": "191Ir", "quadrupole_coupling_size_MHz": 166, "highest_NQR_line_MHz": 83.0}, "Al": {"Vzz_1e21_V_per_m2": 0.26, "asymmetry": 0.86, "isotope": "27Al", "quadrupole_coupling_size_MHz": 0.919, "highest_NQR_line_MHz": 0.249}}}, "structure": {"cell": {"a": 4.424, "c": 6.171}, "sites": [["Zr", "2g", 0, 0.5, 0.25], ["Fe", "1a", 0, 0, 0], ["Ni", "1c", 0.5, 0.5, 0.5], ["Ir", "1b", 0.5, 0.5, 0], ["Ir", "1d", 0, 0, 0.5], ["Al", "2g", 0, 0.5, 0.7536]], "relaxed_in": "r²SCAN", "starting_structure": "a calculated one from the Open Quantum Materials Database"}, "ground_state": {"method": "r²SCAN", "program": "dft", "energy_above_hull_meV_per_atom": 67, "magnetic_order": "antiferromagnetic"}, "notes_on_the_results": {"notes": ["In 10²¹ V/m², Vzz comes out as +0.05 (asymmetry 0.00) at Ni. That isn't given as a value, since it changes much with the k-points.", "By Löwdin's projections in the DFT code, Ir1's d orbitals hold 8.05 electrons, and dxy + dx²−y² − (dxz + dyz)/2 − dz² is −0.01, with z along the axis of Vzz; Ir2's d orbitals hold 8.08 electrons, and dxy + dx²−y² − (dxz + dyz)/2 − dz² is +0.03, with z along the axis of Vzz. These counts move charge from anions to cations, so they compare only between sites with like neighbours, and to about 0.03 electron. A positive imbalance makes Vzz more positive, but uneven p orbitals, which aren't counted, often outweigh it.", "The gradient at Ir1 and Ir2 is less sure than the known error says.", "At Zr, Fe and Al, a coarser mesh of k-points may change the gradient by up to a quarter, or by 0.04 × 10²¹ V/m² where it is small.", "Where the asymmetry is near 1, Vzz's sign and axis say little."]}, "run_times": {"this_property": ["r²SCAN single point with electric field gradients (16 atoms, 800 k-points, spin-polarised): 3.6 min on 16 vCPUs (Intel Xeon).", "r²SCAN single point with electric field gradients on a coarser k-mesh as a check (16 atoms, 392 k-points, spin-polarised): 5.6 min on 4 vCPUs (Intel Xeon).", "r²SCAN single point (16 atoms, 392 k-points, spin-polarised): 44 s on 16 vCPUs (AMD EPYC).", "Together these used 92 vCPU-minutes."]}}